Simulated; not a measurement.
{"material": "amorphous LaAlO₃", "defect": "P in place of Al", "method": "These results are calculated by density functional theory, in the hybrid HSE06 unless a key names another functional. The film is modelled by 6 periodic cells, with no surface, which were chosen from 8 for a low energy and a wide gap. First the learned potential PET-MAD-S 1.6 quenched them from the melt at about 60 K/ps, with springs to keep hot anions from pairing. r²SCAN then aged each by keeping whichever of over 100 local disturbances lowered it, and r²SCAN+rVV10 relaxed it to zero stress. Plain r²SCAN then relaxed its atoms once more. Each site is a random Al atom of a cell. The film only relaxes about the defect, and isn't melted or annealed with it, so an impurity that was there during growth may be bonded otherwise. Our plane-wave PAW DFT code relaxed each charge at fixed volume and spin, first in r²SCAN (500 eV) from distorted starts and from the neighbouring charges' structures, and then in HSE06 (450 eV) from the best of those, at the k-point (¼, ¼, ¼), with Γ too for the band edges. Spin–orbit coupling and zero-point motion are left out. Charged cells have Kumagai and Oba's correction, and vertical levels that of Gake et al., both in our own code, with the film's dielectric constants from perturbation theory in r²SCAN, at Γ in one to three of its cells.", "known_error": "In our tests, mostly on vacancies, H and main-group guests in oxides and nitrides, a site's thermodynamic level in HSE06 moved by 0.05 eV in VASP at the same structures (root mean square), by 0.2 in a cell four times as large, and by 0.2 with 60% more starts, which moved a mean of six sites by 0.1. Most hardly moved, and a few by 1 eV or more. Those starts moved HSE06's vertical levels by 0.4 eV, and formation energies in both HSE06 and r²SCAN by 0.2, apart from two sites in Si₃N₄. Where we compared them, HSE06's gaps of such cells lay from about 1.5 eV under measured ones (SiO₂ and AlN) to about 1 over (Nb₂O₅), so whether a level near an edge is in a real film's gap isn't settled.", "check_against_measurements": "In HSE06, eleven vertical levels in amorphous oxides were 0.9 eV from measured absorption, photoemission and detrapping energies (root mean square), which misses our bar of 0.6, though an absorption also has the attraction that these leave out. The error in a change was 1.2 eV, against 2.1 for predicting none. HSE06's thermodynamic levels in two silicate glasses failed against redox potentials in melts: under 80% of pairs were in order, and changes were worse than predicting none. A melt compensates each charge and these cells don't, and the errors follow the defect's charge, by about 1 eV for each unit.", "definitions": "A level is the Fermi level at which two relaxed charges are equal in energy, whatever barrier lies between them. A vertical level keeps the atoms of its first charge, and has no attraction between electron and hole. Each method's edges are its own highest filled and lowest empty levels of the same cell with nothing added. They can be tail states, and they and the film's own traps can lie on the miscoordinated atoms that a fast quench leaves. U is the level at which a charge gains an electron less that at which it loses one. It is given only at sites where every carrier is on or beside the defect, and the spin on the P changes in both steps with no bond between anions made or broken, so its mean needn't be the difference of the mean levels. A carrier counts as spread if under about half of it lies in a sphere of 15 atoms' volume. So small a cell can't hold a shallow, hydrogen-like state. A state with no unpaired electron is spin-restricted. Each method has its own state of each charge, which is the lowest that it found, except that one with a spread carrier has to be 0.7 eV lower to count, and one with a carrier trapped elsewhere 0.5 eV. Charges that weren't tried can be lower, as the film itself can trap further carriers. A bond is any contact within 0.45 Å of the covalent radii's sum that no third atom bridges at over 80°. Formation energies have the Fermi level at the method's own valence edge, and exchange atoms with black P and fcc Al. They leave out what the glass itself gained, where undoing the defect shows a gain. If the P held all the change, its formal valence would be the charge plus 3. An atom's spin or share is that in its Voronoi cell.", "charges_tried": ["+2", "+1", "0", "−1"], "site": "5 of 6", "place_angstrom": [6.08, 7.78, 10.46], "bonds_of_the_Al_that_was_there_in_r2scan": "O at 1.75, O at 1.78, O at 1.87, O at 1.91, O at 2.00 Å", "the_host_cells_atoms_by_number_of_bonds_in_r2scan": {"Al": {"4": 17, "5": 4}, "La": {"5": 2, "6": 3, "7": 13, "8": 3}, "O": {"3": 23, "4": 38, "5": 2}}, "structure_before_relaxing_made_from_the_r2scan_host": {"lattice_angstrom": [[12.096, -0.073, 0.108], [-0.079, 11.02, -0.047], [0.104, -0.046, 11.244]], "positions_angstrom": {"Al1": [0.77, 8.32, 5.55], "Al2": [2.89, 8.77, 4.11], "Al3": [4.6, 5.72, 1.09], "Al4": [5.71, 1.34, 2.55], "Al5": [9.34, 0.6, 2.74], "Al6": [5.94, 9.63, 8.11], "Al7": [11.64, 0.06, 6.78], "Al8": [9.26, 5.46, 4.61], "Al9": [7.1, 4.08, 8.03], "Al10": [11.42, 5.72, 6.35], "Al11": [1.93, 6.3, 7.54], "Al12": [5.08, 6.49, 6.6], "Al13": [11.59, 6.5, 3.32], "Al14": [3.02, 8.82, 7.15], "Al15": [7.51, 5.33, 10.33], "Al16": [8.92, 10.6, 7.87], "Al17": [7.37, 9.77, 1.69], "Al18": [12.08, 1.27, 9.54], "Al19": [9.85, -0.16, 10.96], "Al20": [2.77, 9.16, 10.23], "La21": [2.31, 1.0, 4.18], "La22": [10.64, 4.57, 9.66], "La23": [2.7, 2.01, 0.45], "La24": [9.86, 9.1, 4.39], "La25": [9.48, 7.28, 0.85], "La26": [8.74, 2.22, 5.39], "La27": [1.43, 6.04, 11.43], "La28": [11.6, 3.18, 2.11], "La29": [7.63, 3.83, 2.19], "La30": [2.76, 5.39, 3.71], "La31": [8.23, 7.25, 7.61], "La32": [3.66, 0.78, 8.26], "La33": [4.22, 4.38, 9.4], "La34": [6.47, 6.92, 3.92], "La35": [6.75, 1.45, 10.27], "La36": [4.19, 9.48, 1.5], "La37": [0.3, 10.07, 1.31], "La38": [5.9, 10.49, 5.09], "La39": [1.32, 3.11, 7.17], "La40": [5.02, 3.24, 5.57], "La41": [11.62, 8.39, 9.1], "O42": [11.49, 2.68, 8.63], "O43": [7.3, 10.29, 7.16], "O44": [4.6, 9.65, 7.0], "O45": [2.32, 9.49, 5.63], "O46": [11.35, 8.01, 2.48], "O47": [9.45, 2.34, 2.91], "O48": [8.75, 7.04, 5.16], "O49": [3.62, 3.14, 7.52], "O50": [7.16, 2.69, 7.01], "O51": [4.24, 8.27, 10.6], "O52": [6.11, 10.66, 2.53], "O53": [11.71, 9.58, 5.78], "O54": [2.76, 3.28, 4.66], "O55": [4.47, 2.16, 10.04], "O56": [4.62, 8.75, 3.91], "O57": [11.27, 0.91, 11.1], "O58": [-0.23, -0.1, 8.42], "O59": [3.54, 6.91, 1.84], "O60": [8.41, 5.06, 8.61], "O61": [12.29, 3.92, 11.41], "O62": [4.32, 0.97, 5.65], "O63": [11.53, 6.98, 5.07], "O64": [2.51, 9.65, 8.6], "O65": [7.77, 4.57, 4.43], "O66": [1.98, 5.44, 9.04], "O67": [6.65, 3.78, 9.73], "O68": [1.1, 1.65, 2.17], "O69": [12.77, 1.2, 6.09], "O70": [11.29, 6.51, 10.73], "O71": [5.56, -0.17, 9.3], "O72": [1.31, 8.35, 10.8], "O73": [10.83, -0.25, 2.89], "O74": [5.66, 6.04, -0.34], "O75": [2.19, 9.79, 2.88], "O76": [5.73, 5.24, 2.34], "O77": [1.04, 5.3, 6.37], "O78": [2.63, 10.62, 0.06], "O79": [8.4, 11.07, 4.15], "O80": [8.85, 0.26, 9.56], "O81": [6.43, 9.0, 0.47], "O82": [10.46, 9.27, 11.1], "O83": [8.1, 8.48, 2.64], "O84": [10.34, 4.51, 5.63], "O85": [10.87, 6.28, 7.9], "O86": [10.03, 5.63, 3.01], "O87": [1.72, 1.71, 9.43], "O88": [9.61, 9.0, 7.96], "O89": [6.29, 7.61, 6.07], "O90": [1.84, 7.41, 4.37], "O91": [8.64, 4.79, 0.24], "O92": [3.54, 7.05, 7.26], "O93": [5.81, 5.16, 7.52], "O94": [4.0, 1.18, 2.36], "O95": [3.38, 4.54, 0.5], "O96": [6.25, 8.08, 8.74], "O97": [9.91, 0.51, 6.69], "O98": [7.94, 7.06, 10.34], "O99": [1.18, 7.84, 7.22], "O100": [4.66, 5.67, 5.09], "O101": [8.62, 0.02, 1.17], "O102": [6.44, 2.14, 1.2], "O103": [12.73, 5.33, 2.68], "O104": [6.43, 2.05, 4.0], "P105": [6.08, 7.78, 10.46]}}, "gap_in_hse06_ev": 5.19, "gap_in_r2scan_ev": 4.09, "levels": [{"charges": "+2/+1", "above_valence_edge_in_hse06_ev": 4.59, "below_conduction_edge_in_hse06_ev": 0.61, "above_valence_edge_in_r2scan_ev": 3.66, "notes_on_hse06": ["Here a carrier lies mainly on the film's atoms beyond the defect's first neighbours at charge +1, in a trap that the film has anyway or that the defect made."]}, {"charges": "+1/0", "above_valence_edge_in_hse06_ev": 2.88, "below_conduction_edge_in_hse06_ev": 2.31, "above_valence_edge_in_r2scan_ev": 1.94, "notes_on_hse06": ["Here a carrier lies mainly on the film's atoms beyond the defect's first neighbours at charge +1, in a trap that the film has anyway or that the defect made."]}, {"charges": "0/−1", "above_valence_edge_in_hse06_ev": 4.76, "below_conduction_edge_in_hse06_ev": 0.43, "above_valence_edge_in_r2scan_ev": 3.84}, {"charges": "+2/0", "above_valence_edge_in_hse06_ev": 3.73, "below_conduction_edge_in_hse06_ev": 1.46, "above_valence_edge_in_r2scan_ev": 2.8}], "vertical_levels": [{"from_charge": "0", "to_charge": "+1", "above_valence_edge_in_hse06_ev": 0.3, "below_conduction_edge_in_hse06_ev": 4.89}, {"from_charge": "−1", "to_charge": "0", "above_valence_edge_in_hse06_ev": 1.72, "below_conduction_edge_in_hse06_ev": 3.48}], "states_in_hse06": [{"charge": "+2", "unpaired_electrons": 0, "lowest_of_the_charges_tried_at_fermi_levels": "below 3.73 eV", "formation_energy_in_r2scan_ev": -2.04, "correction_included_in_hse06_ev": 0.41, "bonds_of_the_added_P": "O at 1.52, O at 1.54, O at 1.54, O at 1.56 Å", "unpaired_electrons_tried_in_either_method": [0], "starts": {"HSE06": 1, "r²SCAN": 9}, "largest_force_ev_per_angstrom": 0.024, "relaxed_positions_of_atoms_that_moved_over_0.15_angstrom": {"Al2": [2.94, 8.88, 4.3], "Al4": [5.49, 1.36, 2.4], "Al6": [6.13, 9.05, 7.47], "Al9": [7.15, 3.86, 7.91], "Al12": [5.08, 6.38, 6.75], "Al15": [7.42, 5.14, 10.63], "Al16": [8.88, 10.47, 7.8], "Al17": [7.43, 9.93, 1.97], "Al20": [2.59, 9.33, 10.25], "La21": [2.18, 1.13, 4.15], "La22": [10.48, 4.51, 9.7], "La23": [2.54, 2.03, 0.42], "La26": [9.12, 2.66, 5.94], "La28": [11.51, 3.32, 2.22], "La29": [7.52, 3.7, 2.46], "La31": [8.49, 6.82, 7.61], "La33": [4.32, 4.31, 9.5], "La36": [4.03, 9.42, 1.65], "La38": [5.9, 10.85, 5.0], "O43": [7.3, 10.23, 6.99], "O45": [2.29, 9.55, 5.77], "O47": [9.43, 2.31, 3.13], "O50": [6.93, 2.44, 6.93], "O51": [4.28, 8.61, 10.49], "O52": [5.89, 10.68, 2.38], "O55": [4.59, 2.07, 10.01], "O56": [4.67, 8.83, 4.04], "O57": [11.29, 0.75, 11.05], "O59": [3.64, 6.99, 1.75], "O60": [8.78, 4.33, 7.61], "O62": [4.18, 1.02, 5.69], "O65": [7.89, 4.51, 4.61], "O66": [2.11, 5.37, 9.09], "O67": [7.04, 3.67, 9.65], "O68": [1.0, 1.77, 2.17], "O71": [5.58, -0.47, 9.57], "O74": [5.71, 5.71, -0.21], "O76": [5.62, 5.24, 2.58], "O78": [2.45, 10.63, 0.2], "O79": [8.16, 10.62, 3.62], "O81": [6.38, 9.31, 0.2], "O83": [7.79, 8.26, 2.36], "O84": [10.56, 4.57, 5.45], "O88": [9.52, 8.84, 7.9], "O89": [6.32, 7.59, 6.48], "O90": [1.95, 7.45, 4.5], "O91": [8.52, 4.68, 0.58], "O92": [3.61, 7.08, 7.42], "O93": [5.89, 5.09, 7.63], "O94": [3.79, 1.22, 2.27], "O96": [6.35, 8.29, 9.07], "O98": [8.48, 6.28, 9.86], "O104": [6.16, 2.0, 3.89], "P105": [5.69, 9.16, 10.16]}}, {"charge": "+1", "unpaired_electrons": 1, "carriers": "some trapped elsewhere in the film", "formation_energy_in_r2scan_ev": 1.63, "correction_included_in_hse06_ev": 0.2, "bonds_of_the_added_P": "O at 1.51, O at 1.54, O at 1.54, O at 1.56 Å", "atoms_with_most_spin": [{"atom": "La34", "spin": 0.24, "from_the_added_atom_angstrom": 5.4, "bonds": "O at 2.45, O at 2.53, O at 2.57, O at 2.60, O at 2.65, O at 2.82, O at 2.87, O at 3.14 Å"}, {"atom": "La29", "spin": 0.21, "from_the_added_atom_angstrom": 6.8, "bonds": "O at 2.33, O at 2.34, O at 2.42, O at 2.47, O at 2.51, O at 2.67 Å"}, {"atom": "La25", "spin": 0.14, "from_the_added_atom_angstrom": 4.7, "bonds": "O at 2.38, O at 2.44, O at 2.45, O at 2.59, O at 2.63, O at 2.70, O at 3.06 Å"}], "other_minima": [{"uncorrected_energy_over_this_in_hse06_ev": 0.8, "unpaired_electrons": 1, "carriers": "on or beside the defect"}], "unpaired_electrons_tried_in_either_method": [1], "starts": {"HSE06": 3, "r²SCAN": 19}, "largest_force_ev_per_angstrom": 0.034, "relaxed_positions_of_atoms_that_moved_over_0.15_angstrom": {"Al2": [2.95, 8.89, 4.29], "Al3": [4.7, 5.48, 1.28], "Al4": [5.48, 1.42, 2.4], "Al6": [6.13, 9.05, 7.46], "Al9": [7.13, 3.83, 7.83], "Al15": [7.49, 4.93, 10.63], "Al16": [8.88, 10.46, 7.81], "Al17": [7.49, 10.02, 2.02], "Al20": [2.58, 9.33, 10.25], "La21": [2.16, 1.11, 4.14], "La22": [10.47, 4.43, 9.68], "La23": [2.5, 2.03, 0.4], "La25": [9.35, 7.15, 0.87], "La26": [9.13, 2.64, 5.87], "La27": [1.33, 5.91, 11.29], "La28": [11.48, 3.35, 2.16], "La29": [7.55, 3.75, 2.42], "La31": [8.46, 6.77, 7.6], "La32": [3.81, 0.83, 8.18], "La33": [4.36, 4.32, 9.5], "La34": [6.24, 6.93, 3.73], "La35": [6.86, 1.42, 10.38], "La36": [4.08, 9.5, 1.67], "La38": [5.92, 10.89, 5.02], "La41": [11.49, 8.29, 9.11], "O45": [2.27, 9.56, 5.76], "O47": [9.49, 2.34, 3.17], "O50": [6.9, 2.43, 6.83], "O51": [4.26, 8.59, 10.52], "O52": [5.93, 10.74, 2.33], "O56": [4.67, 8.98, 4.05], "O57": [11.34, 0.72, 11.02], "O59": [4.22, 7.03, 2.02], "O60": [8.77, 4.29, 7.61], "O62": [4.16, 1.05, 5.67], "O64": [2.55, 9.8, 8.63], "O65": [7.91, 4.42, 4.63], "O66": [2.13, 5.37, 9.05], "O67": [6.93, 3.61, 9.54], "O68": [1.01, 1.86, 2.19], "O71": [5.56, -0.47, 9.62], "O74": [5.82, 5.45, -0.04], "O76": [5.33, 4.77, 2.77], "O78": [2.43, 10.63, 0.21], "O79": [8.19, 10.72, 3.65], "O81": [6.4, 9.28, 0.19], "O82": [10.33, 9.15, 11.11], "O83": [7.9, 8.38, 2.41], "O84": [10.56, 4.56, 5.42], "O88": [9.47, 8.81, 7.94], "O89": [6.33, 7.62, 6.46], "O90": [2.01, 7.44, 4.49], "O91": [8.68, 4.21, 0.33], "O92": [3.62, 7.1, 7.41], "O94": [3.79, 1.22, 2.26], "O95": [3.28, 4.63, 0.59], "O96": [6.31, 8.29, 9.06], "O97": [9.85, 0.38, 6.6], "O98": [8.45, 6.19, 9.91], "O102": [6.32, 2.24, 1.13], "O103": [12.81, 5.46, 2.6], "O104": [6.18, 1.99, 3.89], "P105": [5.68, 9.15, 10.17]}}, {"charge": "0", "unpaired_electrons": 0, "carriers": "on or beside the defect", "lowest_of_the_charges_tried_at_fermi_levels": "above 3.73 eV and below 4.76 eV", "formation_energy_in_r2scan_ev": 3.56, "bonds_of_the_added_P": "O at 1.55, O at 1.62, O at 1.65, La at 3.42 Å", "other_minima": [{"uncorrected_energy_over_this_in_hse06_ev": 0.18, "unpaired_electrons": 0}], "unpaired_electrons_tried_in_either_method": [0, 2], "starts": {"HSE06": 2, "r²SCAN": 36}, "largest_force_ev_per_angstrom": 0.009, "relaxed_positions_of_atoms_that_moved_over_0.15_angstrom": {"Al3": [4.81, 5.3, 1.48], "Al4": [5.57, 1.25, 2.46], "Al5": [9.54, 0.65, 2.92], "Al15": [7.64, 4.89, 10.82], "Al17": [7.66, 10.0, 2.25], "Al20": [2.59, 9.29, 10.19], "La24": [9.93, 8.96, 4.39], "La26": [9.08, 2.69, 5.99], "La27": [1.37, 5.99, 11.28], "La28": [11.46, 3.29, 1.95], "La29": [7.54, 3.59, 2.43], "La31": [8.27, 6.97, 7.6], "La34": [6.18, 6.88, 3.87], "La36": [4.23, 9.33, 1.5], "La38": [5.89, 10.65, 5.22], "La40": [5.01, 3.24, 5.4], "O47": [9.53, 2.34, 3.25], "O48": [8.89, 7.03, 5.24], "O50": [6.89, 2.57, 6.96], "O51": [4.01, 8.22, 10.43], "O52": [6.04, 10.59, 2.19], "O54": [2.6, 3.26, 4.79], "O56": [4.68, 8.92, 3.99], "O59": [4.25, 6.84, 2.18], "O60": [8.75, 4.4, 7.66], "O64": [2.47, 9.81, 8.58], "O67": [6.82, 3.82, 9.66], "O68": [1.07, 1.89, 2.16], "O71": [5.52, -0.18, 9.45], "O73": [11.01, -0.23, 3.09], "O74": [6.51, 5.31, 0.94], "O76": [5.11, 4.44, 3.0], "O79": [8.29, 10.69, 3.8], "O81": [6.14, 8.35, 0.19], "O83": [8.02, 8.33, 2.52], "O84": [10.53, 4.56, 5.46], "O88": [9.46, 8.89, 8.03], "O90": [1.99, 7.42, 4.45], "O91": [8.87, 4.03, 0.31], "O92": [3.59, 7.15, 7.37], "O93": [5.94, 5.29, 7.62], "O96": [6.14, 8.05, 8.94], "O98": [8.46, 6.21, 10.04], "O100": [4.55, 5.74, 5.25], "O101": [8.8, 0.1, 1.31], "O104": [6.32, 1.81, 3.94], "P105": [5.49, 7.52, 10.33]}}, {"charge": "−1", "unpaired_electrons": 1, "carriers": "on or beside the defect", "lowest_of_the_charges_tried_at_fermi_levels": "above 4.76 eV", "formation_energy_in_r2scan_ev": 7.4, "correction_included_in_hse06_ev": 0.07, "bonds_of_the_added_P": "O at 1.60, O at 1.61, La at 3.13 Å", "atoms_with_most_spin": [{"atom": "P105", "spin": 0.61}, {"atom": "O81", "spin": 0.13, "from_the_added_atom_angstrom": 1.6, "bonds": "P at 1.60, Al at 1.99, La at 2.79, La at 2.85 Å"}], "unpaired_electrons_tried_in_either_method": [1], "starts": {"HSE06": 1, "r²SCAN": 30}, "largest_force_ev_per_angstrom": 0.01, "relaxed_positions_of_atoms_that_moved_over_0.15_angstrom": {"Al2": [2.97, 8.87, 4.25], "Al3": [4.79, 5.27, 1.49], "Al4": [5.43, 1.32, 2.53], "Al9": [7.1, 3.92, 7.94], "Al12": [5.08, 6.44, 6.78], "Al15": [7.68, 4.76, 10.76], "Al17": [7.4, 10.01, 2.01], "Al20": [2.42, 9.24, 10.35], "La21": [2.13, 1.08, 4.13], "La23": [2.54, 2.05, 0.45], "La26": [9.01, 2.69, 5.88], "La27": [1.45, 6.15, 11.28], "La28": [11.4, 3.39, 1.98], "La29": [7.47, 3.58, 2.41], "La31": [8.32, 6.9, 7.59], "La34": [6.24, 6.87, 3.98], "La35": [6.73, 1.27, 10.39], "La36": [4.18, 9.09, 1.46], "La38": [5.87, 10.65, 5.11], "La40": [4.95, 3.19, 5.41], "La41": [11.44, 8.39, 9.05], "O47": [9.43, 2.33, 3.26], "O50": [6.85, 2.59, 6.86], "O51": [3.33, 7.88, 10.96], "O52": [5.79, 10.63, 2.47], "O54": [2.54, 3.31, 4.82], "O56": [4.69, 8.78, 4.1], "O57": [11.29, 0.77, 11.03], "O59": [4.33, 6.8, 2.25], "O60": [8.73, 4.37, 7.58], "O62": [4.15, 0.97, 5.66], "O67": [6.91, 3.6, 9.65], "O68": [0.9, 1.8, 2.15], "O72": [0.83, 8.67, 10.78], "O73": [10.85, -0.21, 3.08], "O74": [6.35, 5.22, 0.67], "O76": [5.21, 4.45, 3.0], "O78": [2.58, 10.63, 0.21], "O79": [8.15, 10.62, 3.67], "O81": [6.59, 9.72, 0.22], "O82": [10.15, 9.19, 11.06], "O83": [7.77, 8.31, 2.39], "O84": [10.52, 4.58, 5.42], "O88": [9.46, 8.89, 7.85], "O89": [6.36, 7.49, 6.27], "O91": [8.92, 4.06, 0.41], "O92": [3.57, 7.07, 7.44], "O93": [5.92, 5.25, 7.79], "O94": [3.74, 1.53, 2.44], "O96": [6.67, 8.37, 9.19], "O98": [8.51, 6.04, 9.93], "O100": [4.56, 5.67, 5.32], "O101": [8.68, 0.19, 1.23], "O102": [6.28, 2.06, 1.21], "O103": [12.8, 5.49, 2.57], "O104": [6.29, 1.87, 3.97], "P105": [6.83, 8.23, 10.79]}}]}